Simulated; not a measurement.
{"series": "Single impacts of Ar at 25 eV on bare Si(100), with buckled dimers (p(2×2)), after adding 13.5 Cl per nm², along the normal", "what_changes": "the aim", "about": "These values are gathered from the members' own records, and the series may have further members that aren't given here. A pair of members is compared in the methods that have both. The methods disagree on it if two put it in opposite orders, each by more than any stated margin, and it's otherwise too close to tell if one is within that margin. Signs are counted likewise. A percentage is null where the mean size is within the margin. Agreement between methods doesn't show that they're right.", "quantities": [{"quantity": "the share of its energy that the projectile takes away, in %", "methods_and_checks": ["Each value is from one trajectory of a neutral atom into a slab at rest, by Born–Oppenheimer dynamics in VASP in the functional that is named. It hasn't been checked against measurements. The periodic cells are small, which can change what leaves and the damage. Such cells were tested against much larger ones with Ar, on a learned potential. Where either cell lost an atom off its top, both lost as many in about 70%. The counts of broken bonds differed by 28% of their mean. Bonds are judged by distance."], "members": [{"member": "a point 0.1 Å from the highest Si atom", "note": "In r²SCAN: The Ar is reflected, and keeps 2.67 eV (10.7% of its energy). Knocked off the top: SiCl₂. Once relaxed, atoms of the slab that have moved by over 1 Å: 1 Si and 7 Cl (the deepest began 2.9 Å beneath the host's top), of which 2 took a like atom's place (1 with no change of bonds, as when a group turns). The furthest move is 3.80 Å. Bonds between its remaining atoms that are broken: 1 Si–Si and 1 Si–Cl. New ones: 2 Si–Cl (2.05 to 2.06 Å). Still in the cell, but no longer within a bond's length of the slab: SiCl₂. Its own record lists a doubt.", "r²SCAN": 10.7, "PBEsol": 9.4, "RPBE": 12.8}, {"member": "point 1 of an evenly scattered sequence", "note": "In r²SCAN: The Ar is reflected, and keeps 0.93 eV (3.7% of its energy). Nothing else leaves within 732 fs. No bond is left broken or new. Its own record lists a doubt.", "r²SCAN": 3.7}]}, {"quantity": "the projectile's greatest depth beneath the host's highest atom, in Å", "methods_and_checks": ["Each value is from one trajectory of a neutral atom into a slab at rest, by Born–Oppenheimer dynamics in VASP in the functional that is named. It hasn't been checked against measurements."], "members": [{"member": "a point 0.1 Å from the highest Si atom", "note": "Its own record lists a doubt.", "r²SCAN": -1.28, "PBEsol": -1.14, "RPBE": -1.34}, {"member": "point 1 of an evenly scattered sequence", "note": "Its own record lists a doubt.", "r²SCAN": 7.22}]}, {"quantity": "the greatest kinetic energy of any of the slab's atoms, in eV", "methods_and_checks": ["Each value is from one trajectory of a neutral atom into a slab at rest, by Born–Oppenheimer dynamics in VASP in the functional that is named. It hasn't been checked against measurements."], "members": [{"member": "a point 0.1 Å from the highest Si atom", "note": "Its own record lists a doubt.", "r²SCAN": 12.92, "PBEsol": 13.15, "RPBE": 13.17}, {"member": "point 1 of an evenly scattered sequence", "note": "Its own record lists a doubt.", "r²SCAN": 3.04}]}, {"quantity": "the potential energy at the step with the greatest force on the projectile, in eV", "methods_and_checks": ["Single points in VASP on structures from one r²SCAN trajectory for each member, counted from the slab at rest and the projectile far away. All the methods share those structures, and what an impact leaves is partly chance, so their agreement doesn't make a jump between members a trend. No such energy has been checked against a measurement."], "members": [{"member": "a point 0.1 Å from the highest Si atom", "note": "Its own record lists a doubt.", "r²SCAN": 10.09, "r²SCAN+rVV10": 10.01, "PBEsol": 9.39, "RPBE": 10.13}, {"member": "point 1 of an evenly scattered sequence", "note": "Its own record lists a doubt.", "r²SCAN": 13.87, "r²SCAN+rVV10": 13.61, "PBEsol": 12.26, "RPBE": 14.23}], "agreement": {"margin": 0.2, "all methods": {"on_each_member's_sign": {"agree": 2, "disagree": 0}, "on_each_pair's_order": {"agree": 1, "disagree": 0}}, "r²SCAN+rVV10 against r²SCAN": {"on_each_member's_sign": {"agree": 2, "disagree": 0}, "on_each_pair's_order": {"agree": 1, "disagree": 0}, "mean_difference": -0.17, "mean_absolute_difference_as_percent_of_the_mean_size": 1.4, "mean_absolute_difference_in_changes_between_members_as_percent_of_their_mean_size": 4.8}, "PBEsol against r²SCAN": {"on_each_member's_sign": {"agree": 2, "disagree": 0}, "on_each_pair's_order": {"agree": 1, "disagree": 0}, "mean_difference": -1.15, "mean_absolute_difference_as_percent_of_the_mean_size": 9.6, "mean_absolute_difference_in_changes_between_members_as_percent_of_their_mean_size": 24.1}, "RPBE against r²SCAN": {"on_each_member's_sign": {"agree": 2, "disagree": 0}, "on_each_pair's_order": {"agree": 1, "disagree": 0}, "mean_difference": 0.2, "mean_absolute_difference_as_percent_of_the_mean_size": 1.7, "mean_absolute_difference_in_changes_between_members_as_percent_of_their_mean_size": 8.5}}}]}